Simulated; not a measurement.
{"formula": "RaEu2NiO5", "space_group": "Immm", "property": "band gap", "method": {"name": "HSE06, without phonons or spin–orbit coupling", "program": "dft", "known_error": "In our tests on 44 magnetic insulators of 3d metals, HSE06 missed the measured gap, mostly an edge of absorption, by 0.7 eV on average, and was usually too wide."}, "notes": ["Whether the gap is direct is judged in the zone of the magnetic cell, which is twice as large as the crystal's primitive cell and folds its bands.", "HSE06 can hold up moments and open a false gap in a compound that is really a metal, as many with one d electron or a mixed valence are.", "Excitations within a partly filled d shell can absorb light far below this gap.", "HSE06 with spin–orbit coupling isn't set up here for magnets.", "Spin–orbit coupling, which is left out, splits a partly filled f shell, and may change this gap markedly.", "The remaining notes are on the crystal's structure and ground state.", "Nearly all the compounds of Ra from which the hull is built are copies of like elements' compounds, so a missing competing phase is likelier than usual.", "r²SCAN puts Eu's filled 4f levels too high, which narrows the gap of a compound of divalent Eu or closes it, and its volume can be 5% too small. It also binds trivalent Eu too weakly, by about 0.6 eV for each Eu atom beyond its usual error, in our test against measurement.", "r²SCAN+U can choose the wrong magnetic order, or give one to a crystal that really has none."], "caution": "The crystal's structure or ground state is in some doubt; see the notes after the results.", "values": {"band_gap_eV": 2.52, "gap_type": "indirect", "least_direct_gap_eV": 2.59, "band_gap_with_spin_orbit_eV": null, "sizes_of_the_largest_moments_within_atomic_spheres_μB": {"Eu": 5.9, "Ni": 1.64}}, "structure": {"cell": {"a": 3.839, "b": 5.908, "c": 11.525}, "sites": [["Ra", "2a", 0, 0, 0], ["Eu", "4j", 0.5, 0, 0.2972], ["Ni", "2c", 0.5, 0.5, 0], ["O", "2d", 0.5, 0, 0.5], ["O", "8l", 0, 0.2373, 0.3532]], "relaxed_in": "r²SCAN+U (U = 2.4 eV on Ni)", "starting_structure": "a guess, made by putting other elements into another crystal's structure, with its cell estimated from like compounds, by learned potentials and a fit to DFT's volumes"}, "ground_state": {"method": "r²SCAN+U", "program": "dft", "energy_above_hull_meV_per_atom": 0, "band_gap_eV": 0.21, "band_gap_with_spin_orbit_eV": 0.24, "magnetic_order": "antiferromagnetic"}, "notes_on_the_results": {"notes": ["The remaining notes are on the crystal's structure and ground state.", "One compound that might be among its lowest competing phases, Ra₃Eu₄O₉ (structure by analogy, space group R3, with 16 atoms in its primitive cell), went uncalculated, so the energy above the hull may be too low.", "Its Eu has a moment of about 6 μB, which marks it as trivalent, or nearly so. The real trivalent ion has no moment in its ground state, since its orbital moment, which is left out here, cancels its spin. r²SCAN+U also puts its one empty majority-spin 4f level at or just above the Fermi level, which closes any real gap or makes it far too narrow."]}, "run_times": {"this_property": ["HSE06 single point with band energies, 2 runs (18 atoms, 30 k-points, spin-polarised): 47 s (bands at 6 k-points) and 48 s (bands at 5 k-points) on 32 vCPUs (Intel Xeon)."]}}